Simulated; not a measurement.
{"formula": "Sr2YPd4Ga3", "space_group": "P-4m2", "property": "Bader charges", "method": {"name": "r²SCAN, with Bader's analysis of the density", "program": "our DFT code", "known_error": "In our tests on over 100 crystals, our DFT code's and VASP's mean charges of an element differed by 0.01 e in the median, and by about 0.3 e at most, in perchlorates, where our DFT code's match a calculation with all the electrons."}, "notes": ["Sites are numbered by element in the order of the structure's list, and are given only where an element's atoms differ by 0.05 e or more.", "A Bader charge is not an oxidation state: in a salt it's usually smaller, and in an alloy it also counts how the atoms share the space.", "Our own script averages the atoms' charges, and gives any maximum of the density on a bond between two like atoms of a non-metal or metalloid to those atoms.", "Electrons between the atoms, as in an electride, count as an atom's unless the density has a maximum there."], "structure": {"cell": {"a": 4.395, "c": 11.117}, "sites": [["Sr", "2g", 0, 0.5, 0.2732], ["Y", "1a", 0, 0, 0], ["Pd", "1c", 0.5, 0.5, 0.5], ["Pd", "1d", 0, 0, 0.5], ["Pd", "2g", 0, 0.5, 0.8442], ["Ga", "1b", 0.5, 0.5, 0], ["Ga", "2g", 0, 0.5, 0.614]], "relaxed_in": "r²SCAN", "starting_structure": "a calculated one from the Alexandria database"}, "values": {"mean_charges_e": {"Sr": 1.39, "Y": 1.58, "Pd": -1.06, "Ga": -0.05}, "charges_of_unlike_sites_e": {"Pd1": -0.75, "Pd2": -0.76, "Pd3": -1.35, "Ga1": -0.42, "Ga2": 0.14}, "mean_basin_volumes_Å3": {"Sr": 19.1, "Y": 16.7, "Pd": 25.4, "Ga": 19.4}}, "ground_state": {"method": "r²SCAN", "program": "our DFT code", "energy_above_hull_meV_per_atom": 57, "magnetic_order": "none"}, "run_times": {"this_property": ["Our DFT code, r²SCAN single point with Bader charges (10 atoms, 384 k-points): 44 s on 4 vCPUs (AMD EPYC)."]}}